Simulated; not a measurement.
{"title": "H₂O₂ replacing H on (*Si)(*SiH)₂SiH, on Si(110), with one H on each top Si atom", "sort": "exchange of an end group", "process": "chemical etching, by neutral molecules or atoms in a vacuum, with no ions, light or solvent", "equation": "(*Si)(*SiH)₂SiH + H₂O₂(g) → (*Si)(*SiH)₂Si(OH) + H₂O(g)", "notation": "A star marks an atom that is bound to the rest of the solid, a dot a dangling bond, and (g) one molecule or atom in the gas.", "surface": "Si(110), with one H on each top Si atom.", "molecules": ["H₂O₂, hydrogen peroxide"], "series": [{"series": "A molecule breaks one of a surface atom's bonds (the proton's relay: none; the surface: Si(110), with one H on each top Si atom; the site: 1; the bond: to H; the atom's end groups: H; the atom's bonds to the solid: 3)", "what_changes": "the etchant", "here": "H₂O₂"}, {"series": "A molecule breaks one of a surface atom's bonds (the etchant: H₂O₂; the proton's relay: none; the atom's end groups: H; the atom's bonds to the solid: 3; the kind of bond: an end group's)", "what_changes": "the surface and its site", "here": "Si(110), with one H on each top Si atom; site 1; (*Si)(*SiH)₂SiH; bond to H"}], "method": {"slab": "The slab was cut from the bulk crystal, with 5 atomic layers and an H-capped back. The lowest layer and its H are held. For this record DFT relaxed all but the 24 held atoms of the slab's 84 (Si₆₀H₂₄), in a periodic cell of 11.53 by 10.87 Å at 90° (1.25 nm²) that is 27.5 Å high. The cell's sides and the held atoms' places were set beforehand, with our DFT code, another plane-wave PAW code.", "dft": "Plane-wave PAW DFT in VASP 6.6.1, with a cutoff of 500 eV, a 2×2 mesh of k-points shifted from Γ by 0.5 and 0.5 of a step, Gaussian smearing of 0.01 eV and a dipole correction. Each gas is one molecule in a box, at the same cutoff. The PAW datasets are VASP's H_GW, O_GW_new and Si, whose projectors are applied in real space on slabs. Structures were converged on r²SCAN+rVV10's own forces, to 0.03 eV/Å unless a doubt says otherwise, by our optimiser, in which a learned potential only chooses the next point. Each energy is then a single point from a fresh start, with its total moment held at a whole number. Where a closed shell on a slab had orbitals that polarise easily, or a narrow gap, a start with opposed moments was tried too, and a triplet if that won, if the gap was narrow or, in r²SCAN+rVV10, if one atom had filled and empty levels close together. A molecule with a small gap was tried at other total moments. Other methods began from r²SCAN+rVV10's moments, and on a slab kept an open shell's total. The lowest state is given, and that search can miss a lower one. The values in HSE06-D3(BJ), rev-vdW-DF2 and RPBE are such single points on r²SCAN+rVV10's structures, and not those methods' own minima or saddles. RPBE has no dispersion term, so can put a state that dispersion binds, as it does a large adsorbed molecule, far too high. Short launches in RPBE start each run, seed its spins, and print the charges of r²SCAN+rVV10's orbitals, which they then hold still. Their energies and forces, of which VASP can warn, aren't used. HSE06's exact exchange is on VASP's coarser grid (PRECFOCK = Fast), which by an estimate puts about 1% of such cases off by 0.02 to 0.05 eV, or over 10% of a small value.", "search": "Paths were searched with the potential PET-MAD (PET-MAD-S 1.6, learned from r²SCAN without spin), with D3(BJ) added. From 1 choice of reacting atoms it relaxed 112 poses with the bonds half made, tried to climb from 17 of them to saddles, and drove the bonds from 26 other starts, and found 2 paths, repeats included. One of the lowest paths was then tried in DFT. A path, or another reaction altogether, may exist. Beside those counts, a second search from 40 new starts, with another learned potential, offered DFT no further path. Paths that begin after some other reaction were refused. That was so for 3 of the first search's tries, so another reaction may come first. The lowest product was also sought by a second search, from new starts. In a further try DFT led the etchant to the bond along 1 open line, which PET-MAD had helped to choose. On a line, one of the etchant's atoms was held near points 0.2 Å apart while the rest relaxed roughly, and was then let go. Saddles were sought freely from the humps of any line that ended as asked. Of 1 start, none gave the step's new bonds with no other change, and 1 took the etchant to another atom or bond.", "zero_point_terms": "They are harmonic, from the vibrations of 11 atoms at and around the reacting bonds, with all the others held. DFT's are from central differences of 0.03 Å, which soften the turning of an X–H, so that a free H₂'s or HF's reads up to about 200i cm⁻¹. "}, "known_errors": ["Where 17 saddles from the same search were set against experiments, mostly for small molecules on silicon and metals, r²SCAN+rVV10's energy from the gas was off by 0.38 eV on average (70% of their mean size), and too low in 16. Against seven measured activation energies of eliminations from silanes, halodisilanes and germanes in the gas, r²SCAN+rVV10 with zero-point terms was off by 0.18 eV on average (8%), and missed our mark on the changes between like reactions (0.28 eV off, or about 100% of their mean size). On those molecules ωB97M-V (7%) and CCSD(T) (5%) met our marks. The highest step of one atom's removal didn't predict the measured activation energies of eight whole etches of Si and SiO₂, and missed our mark. Three of those, all by halogens or their atoms, had a stage for which no path to a stable product was found, and the other five were off by 0.8 eV on average (about 80%). These checks, and any counts of repeated searches, are from calculations in our DFT code, another code. The quickest 26 of 28 steps that were searched afresh in both codes had the same sort of outcome, though in one a search found only a part of the path. Their r²SCAN+rVV10 barriers and other energies differed by a mean 0.018 eV (under 2%), and by at most 0.05 eV but for two reaction energies (0.13 and 0.28 eV), whose searches probably found different products. The other 2 weren't compared.", "In a random 44 steps with a whole barrier, a harder search from another seed moved that by a mean 0.04 eV (3%), and lowered no highest saddle by over 0.05 eV, but in two it found only a barrier 0.3 or 0.5 eV (5 or 48%) higher. Of eight with a partial or stray path, it lowered one by 1.05 eV (75% of those barriers' mean). Of 11 with no barrier, it gave a saddle in one. ", "Energies are electronic ones, extrapolated to no smearing, with no zero-point, thermal or entropy terms and no spin–orbit coupling. They hold for this slab and coverage, and the slab's size wasn't varied for this case."], "doubts": ["In this step both of the molecule's halves form new bonds. A step in which one atom is taken and the rest escapes as a radical wasn't searched, and may be easier."], "reacting_bonds": {"mechanism_searched": "The reacting Si atom gains OH, and the H atom from which it parts gains OH.", "where_the_product's_search_began": "directly", "bonds_to_form": ["Si49–O85", "H73–O86"], "bonds_to_break": ["O85–O86", "Si49–H73"]}, "outcome": "No path for this step was found, so the barrier is unknown. The search ended thus: “It reacted in another way first.” The product is the lowest that a separate search with the potential found, relaxed by DFT. But a freer search for the etchant's first reaction there, which has a record of its own, did find a path on which this bond parts.", "values": [{"quantity": "barrier", "definition": "No path was found.", "eV": null}, {"quantity": "adsorption energy", "definition": "The energy of the adsorbed complex less that of the reactants apart. It's negative where the gas binds, before it reacts. Only places near the reacting sites were searched.", "eV": {"r²SCAN+rVV10": -0.2, "HSE06-D3(BJ)": -0.17, "rev-vdW-DF2": -0.19, "RPBE": 0.08}, "agreement": "The slab's 3 methods with dispersion agree on the sign, and span 0.03 eV, or 15% of r²SCAN+rVV10's value. RPBE, without dispersion, has the opposite sign to r²SCAN+rVV10.", "zero_point_term_to_add_eV": {"r²SCAN+rVV10": 0.03}}, {"quantity": "reaction energy", "definition": "The energy of the products apart less that of the reactants apart. It's negative where the step releases energy.", "eV": {"r²SCAN+rVV10": -4.25, "HSE06-D3(BJ)": -4.22, "rev-vdW-DF2": -4.04, "RPBE": -3.86}, "agreement": "The slab's 3 methods with dispersion agree on the sign, and span 0.21 eV, or 5% of r²SCAN+rVV10's value. RPBE, without dispersion, has the same sign as r²SCAN+rVV10.", "zero_point_term_to_add_eV": {"r²SCAN+rVV10": 0.02}}], "states": {"about": "All of these are r²SCAN+rVV10's, unless a key names another method. An atom's number is its place in the cell, and a bonded neighbour is any atom within about 1.3 times the sum of the covalent radii, which at a saddle can be a mere contact. Energies count from the surface before the step, with any arriving gas far away. Stiff vibrations are the harmonic ones above 1300 cm⁻¹, of the atoms around the reacting bonds alone. A slab's gap and edges are those of the whole thin slab at its k-points, surface states and underside included, so they aren't the material's own. Those points omit Γ, so they can overstate even the slab's gap, and serve only to compare states. Where a molecule has no bound empty level, its LUMO is a state of its box. The dipole is the whole cell's, and is positive where its positive end is on top. Bader's charges are left out where their basins were doubtful, and on a slab with covalent bonds between like atoms, where their signs can mislead. Hirshfeld's are on another scale, and are usually several times smaller. ", "in_order": [{"state": "the surface before the step", "is": "a minimum", "lengths_Å": {"Si49–H73": 1.49}, "stiff_vibrations_per_cm": [2145, 2146, 2150], "bonded_neighbours_Å": {"Si49": "H73 1.49, Si56 2.34, Si58 2.34, Si46 2.35", "H73": "Si49 1.49"}, "hirshfeld_charges_e": {"Si49": 0.07, "H73": -0.07}, "gap_eV": {"r²SCAN+rVV10": 2.07, "HSE06-D3(BJ)": 2.51}, "band_edges_from_the_vacuum_eV": {"r²SCAN+rVV10": {"highest_filled": -5.31, "lowest_empty": -3.23}, "HSE06-D3(BJ)": {"highest_filled": -5.54, "lowest_empty": -3.03}}, "dipole_e_Å": 0.0}, {"state": "the arriving gas", "is": "a molecule of H₂O₂", "lengths_Å": {"O85–O86": 1.45}, "stiff_vibrations_per_cm": [1326, 1430, 3721, 3733], "bonded_neighbours_Å": {"O85": "H87 0.97, O86 1.45", "O86": "H88 0.97, O85 1.45"}, "hirshfeld_charges_e": {"O85": -0.16, "O86": -0.16}, "homo_lumo_gap_eV": {"r²SCAN+rVV10": 5.91, "HSE06-D3(BJ)": 7.35}}, {"state": "the adsorbed complex", "is": "a minimum off the path, the lowest that was found with the gas whole, which may lie at another site", "energy_eV": -0.2, "lengths_Å": {"O85–O86": 1.45, "H87–H73": 1.9, "O86–Si58": 3.24}, "stiff_vibrations_per_cm": [1341, 1408, 2113, 2144, 2170, 3625, 3708], "bonded_neighbours_Å": {"Si58": "H82 1.49, Si51 2.34, Si49 2.34, Si40 2.36", "H73": "Si49 1.50", "O85": "H87 0.97, O86 1.45", "O86": "H88 0.97, O85 1.45", "H87": "O85 0.97"}, "hirshfeld_charges_e": {"Si58": 0.07, "H73": -0.07, "O85": -0.15, "O86": -0.13, "H87": 0.13}, "gap_eV": {"r²SCAN+rVV10": 2.07, "HSE06-D3(BJ)": 2.51}, "dipole_e_Å": -0.15}, {"state": "the surface after the step", "is": "a minimum", "lengths_Å": {"Si49–O85": 1.66}, "stiff_vibrations_per_cm": [2143, 2147, 3747], "bonded_neighbours_Å": {"Si49": "O85 1.66, Si58 2.35, Si56 2.35, Si46 2.35", "O85": "H87 0.96, Si49 1.66"}, "hirshfeld_charges_e": {"Si49": 0.16, "O85": -0.29}, "gap_eV": {"r²SCAN+rVV10": 2.07, "HSE06-D3(BJ)": 2.51}, "band_edges_from_the_vacuum_eV": {"r²SCAN+rVV10": {"highest_filled": -5.38, "lowest_empty": -3.31}, "HSE06-D3(BJ)": {"highest_filled": -5.63, "lowest_empty": -3.13}}, "dipole_e_Å": -0.06}, {"state": "the leaving gas", "is": "a molecule of H₂O", "lengths_Å": {"H73–O86": 0.96}, "stiff_vibrations_per_cm": [1636, 3782, 3887], "bonded_neighbours_Å": {"H73": "O86 0.96", "O86": "H88 0.96, H73 0.96"}, "hirshfeld_charges_e": {"H73": 0.15, "O86": -0.31}, "homo_lumo_gap_eV": {"r²SCAN+rVV10": 7.19, "HSE06-D3(BJ)": 7.96}}]}, "structures": {"about": "Positions in Å of the reacting groups and the atoms that hold them, with the vacuum along +z. The minima and saddles are r²SCAN+rVV10's. The slab is periodic in its plane, so two bonded atoms may be printed a cell apart.", "the surface before the step": "Si46 5.77 2.72 12.96; Si49 5.77 4.09 14.87; Si56 3.84 5.43 14.87; Si58 7.69 5.43 14.87; H73 5.77 3.22 16.08", "the surface after the step": "Si46 5.77 2.73 12.95; Si49 5.76 4.07 14.89; Si56 3.85 5.43 14.86; Si58 7.68 5.42 14.88; O85 5.82 3.12 16.25; H87 5.15 2.43 16.33"}, "run_times": ["search for the step's paths with the learned potential PET-MAD and D3(BJ), 2 runs (88 atoms): 2,471 to 9,196 s each on 16 vCPUs (AMD EPYC, Intel Xeon).", "starts for a second search with the learned potential PET-MAD and D3(BJ), 2 runs (88 atoms): 147 to 321 s each on 8 vCPUs (AMD EPYC, Intel Xeon).", "searches for saddles and their ends with a learned potential, and not DFT, 2 runs (88 atoms): 179 to 309 s each on one shared H100.", "search for the lowest product with the learned potential PET-MAD and D3(BJ) (88 atoms): 195 s on 16 vCPUs (AMD EPYC).", "first guesses at the step's saddles with the learned potential PET-MAD and D3(BJ) (88 atoms): 233 s on 16 vCPUs (Intel Xeon).", "relaxations with a learned potential, and not DFT (85 atoms): 18 s on one shared H100.", "checks of the proposed structures with the learned potential PET-MAD and D3(BJ) (88 atoms): 32 s on 8 vCPUs (AMD EPYC).", "single points of a molecule or a capped cluster in HSE06-D3(BJ), ωB97M-V, r²SCAN+rVV10, in a triple-zeta basis, in PySCF, 4 runs (4 to 18 atoms): 19 to 148 s each on 8 vCPUs (AMD EPYC, Intel Xeon).", "CCSD(T) of a molecule or a capped cluster in a triple-zeta basis, with MP2 in a quadruple-zeta one, in PySCF, 4 runs (4 to 18 atoms): 10 to 336 s each on 8 vCPUs (AMD EPYC).", "search for open lines to the bond with the learned potential PET-MAD and D3(BJ) (88 atoms): 693 s on 16 vCPUs (AMD EPYC)."]}